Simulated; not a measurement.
{"material": "amorphous SiO₂/largely crystalline HfO₂ with an oxide layer of 75% Lu and 25% Ti", "family": "dipole layers between amorphous silica and largely crystalline hafnia", "design": {"dopant": "Lu", "codopant": "Ti", "share": 25}, "added_cations_1e14_per_cm2": {"Lu": 5.44, "Ti": 1.81}, "method": "Learned potentials made this structure. NEP89 quenched the two films, and PET-MAD relaxed them, and then, with every mass set to 25 u, melted the middle of the stack at 5000 K, held it at 3200 K for 4.5 ps, cooled it to 1400 K in 9 ps and then to 100 K, and relaxed it. r²SCAN at 500 eV (PAW, Γ point, dipole correction) then relaxed it for up to 12 steps, towards 0.12 eV/Å. Atoms tagged 0 stayed where the potentials put them, and those tagged 2 moved as one body. The undoped stacks' and crystalline oxides' values were calculated beforehand in the DFT code, with the same PAW files. A threshold shift is the vacuum step of a blank, which is the same stack with a layer of HfO₂, less this stack's.", "check_against_measurements": "This method missed its check: for six elements, differences between mean shifts were 0.32 V off, where 0.25 was allowed and predicting no change gives 0.44. That supports a large change's direction, and not its size. The other quantities are unchecked. No measured shift was compared for Lu. Measured with Ti alone, in other stacks: about +0.25 V for 1 nm of its oxide (Maeng et al., Applied Physics Letters 96, 082905, 2010).", "limits": "There is no silicon channel, gate metal or fixed charge, and the layer was put at the interface by hand. The potentials have no explicit long-range electrostatics. PET-MAD's energies favour large dipoles more than r²SCAN's do, so it probably exaggerates differences between layers. The slab's free faces can set its gap. The melt's height is fixed by an assumed volume for each oxide, which the added thickness mostly repeats.", "note": "This is one small glass. Its step scatters from glass to glass by 0.6 to 1.2 V, depending on the layer, so only the mean of many is a prediction. A state's shares are as the DFT code divides it among the atoms, and another division would give other shares.", "zero_of_the_shifts": "The blank only adds HfO₂ to HfO₂, which should shift nothing, yet its vacuum step lies 0.26 ± 0.05 V from that of the stack with no layer, for an unknown cause. So the zero of these shifts is unsure by about that much, and those from the blank were mostly more negative than the measured ones. This layer's mean shift is negative from the blank and positive from the stack with no layer, so the calculation doesn't show which way it moves a threshold.", "threshold_shift_of_all_cells_V": {"mean": -0.221, "standard_error": 0.071, "cells": 128, "mean_from_the_stack_with_no_layer": 0.044}, "r2SCAN": {"vacuum_step_hafnia_less_silica_eV": -0.323, "slab_gap_eV": 3.218, "highest_filled_state_shares": {"O": 0.93, "Si": 0.0, "Hf": 0.04, "Lu": 0.03, "Ti": 0.0}, "lowest_empty_state_shares": {"O": 0.22, "Si": 0.01, "Hf": 0.03, "Lu": 0.01, "Ti": 0.72}, "threshold_shift_V": -1.197, "largest_force_left_eV_per_angstrom": 0.092, "dopants": {"Lu": {"effective_coordination_number": 5.0, "oxygen_bond_angstrom": 2.191, "share_of_its_oxygens_on_Si": 0.33, "share_of_its_oxygens_on_Hf": 0.54}, "Ti": {"effective_coordination_number": 4.19, "oxygen_bond_angstrom": 1.851, "share_of_its_oxygens_on_Si": 0.33, "share_of_its_oxygens_on_Hf": 0.33}}, "Si_O_Si_bridges": 42, "oxygens_on_one_Si": 11, "O_O_bonds": 0}, "structure_from_the_learned_potentials": {"cell_angstrom": [10.5, 10.5, 29.0], "elements": "O Si O Si O O O Si O O Si Si O O Si Si O Si O Si O O O O O O Si O O Si Si O Si O O O O O O O O O Si O Si Si Si Si O O O O O O O O Si Si O O O O Si Si O O Si O O O O Si O O Hf O Hf O O O O O O O Hf Hf O Hf O O O O O O O O O O O Hf O Hf O O O Hf Hf O Hf O Hf O O O O Hf O O O O O Hf Hf Hf O Hf O Hf O O O O O Hf Hf O Hf Hf Hf O Hf O Hf O Lu O O Ti O Lu Lu O O O O O Lu O Lu O O O Lu Ti O", "tags": "100110101110011100010110001110011100100000011001011110001000101100111110121121111111111222122111222222212111222122212121222111112221211222211122111111111111111111111", "positions_angstrom": [[5.466, 0.459, 13.104], [8.084, 5.656, 6.523], [2.458, 1.23, 7.72], [0.673, 0.121, 11.762], [5.384, 3.251, 13.645], [4.621, 7.228, 5.428], [2.505, 2.971, 9.777], [8.967, 0.831, 7.108], [5.106, 6.115, 12.162], [7.052, 10.05, 10.845], [3.183, 3.005, 11.212], [7.81, 8.662, 6.725], [7.625, 8.585, 8.358], [8.6, 6.375, 10.795], [4.218, 5.218, 11.201], [6.572, 9.177, 9.551], [8.011, 5.58, 8.152], [2.859, 3.557, 5.69], [8.404, 7.239, 6.196], [9.053, 2.96, 16.406], [5.014, 1.647, 7.166], [6.504, 6.544, 15.248], [2.841, 4.528, 11.803], [6.356, 9.006, 6.093], [0.539, 3.223, 7.888], [4.599, 8.04, 7.892], [6.452, 2.978, 10.96], [9.478, 4.287, 10.072], [10.244, 2.907, 15.275], [5.016, 5.669, 5.842], [3.93, 6.607, 8.318], [9.9, 9.949, 10.904], [1.227, 7.393, 9.144], [4.842, 3.652, 11.0], [9.648, 1.973, 6.159], [4.716, 5.544, 7.42], [1.386, 0.597, 10.349], [10.43, 6.488, 8.876], [6.643, 5.344, 5.758], [5.637, 10.237, 8.681], [2.336, 6.854, 8.076], [2.965, 3.714, 7.302], [6.07, 1.26, 8.313], [7.254, 4.296, 11.392], [5.239, 7.741, 11.848], [10.417, 3.417, 6.369], [4.815, 8.59, 6.362], [2.139, 7.849, 12.117], [9.85, 0.458, 8.402], [1.712, 7.23, 10.682], [4.686, 1.561, 15.76], [3.32, 1.767, 12.135], [4.052, 5.97, 9.811], [3.967, 4.629, 5.095], [7.546, 1.38, 7.666], [0.984, 8.976, 8.967], [6.91, 0.296, 12.326], [3.644, 0.997, 6.577], [3.87, 9.921, 6.147], [9.304, 4.615, 6.138], [7.124, 1.871, 11.875], [1.226, 3.705, 5.387], [9.106, 5.73, 9.353], [8.812, 4.855, 11.491], [8.76, 9.914, 6.32], [3.258, 1.998, 5.331], [0.223, 10.26, 9.516], [5.746, 7.991, 10.315], [6.175, 2.34, 9.507], [9.635, 4.717, 12.835], [1.636, 6.874, 13.293], [2.073, 2.758, 8.254], [1.067, 5.051, 20.39], [3.142, 9.107, 22.083], [1.302, 6.422, 17.024], [8.558, 7.73, 20.165], [1.39, 7.992, 22.368], [1.448, 7.91, 20.227], [10.307, 0.12, 18.387], [6.196, 9.532, 15.673], [0.348, 9.955, 15.284], [8.234, 2.645, 20.227], [2.293, 8.238, 17.001], [9.56, 2.683, 17.891], [3.076, 1.613, 19.492], [2.97, 5.107, 20.148], [8.555, 0.139, 20.148], [10.141, 0.079, 23.471], [8.389, 4.177, 23.897], [4.888, 4.176, 23.905], [3.107, 10.202, 18.927], [8.392, 1.371, 23.846], [1.392, 9.431, 23.895], [4.878, 8.118, 20.314], [10.268, 5.567, 18.053], [5.032, 5.359, 19.957], [10.14, 9.107, 22.082], [8.389, 9.429, 23.897], [4.89, 6.62, 23.848], [3.142, 5.327, 23.473], [10.137, 1.33, 21.886], [3.142, 0.076, 23.474], [1.387, 6.621, 23.84], [2.621, 6.26, 18.598], [1.386, 1.372, 23.844], [9.953, 1.674, 19.611], [8.772, 9.177, 18.702], [0.07, 6.311, 15.387], [6.64, 0.077, 23.473], [3.143, 3.857, 22.082], [8.389, 2.741, 22.371], [8.095, 1.647, 15.89], [6.636, 3.858, 22.084], [3.142, 1.33, 21.891], [4.891, 9.428, 23.9], [3.403, 8.186, 18.876], [6.635, 6.581, 21.891], [6.928, 10.331, 18.277], [6.638, 9.108, 22.081], [8.147, 4.266, 16.038], [10.14, 6.579, 21.887], [8.389, 7.992, 22.371], [6.639, 5.326, 23.475], [10.471, 6.639, 19.807], [4.97, 2.25, 20.186], [6.393, 0.759, 16.549], [7.553, 7.857, 17.817], [3.141, 3.104, 16.408], [1.393, 4.179, 23.897], [3.142, 6.58, 21.89], [4.894, 1.371, 23.85], [2.308, 1.636, 17.486], [8.392, 6.618, 23.841], [5.567, 4.018, 18.537], [6.315, 7.004, 19.267], [10.141, 3.855, 22.082], [4.89, 7.99, 22.372], [1.392, 2.741, 22.37], [10.141, 5.327, 23.47], [2.052, 4.78, 16.119], [6.858, 1.228, 19.817], [4.955, 7.479, 17.938], [4.889, 2.74, 22.374], [6.639, 1.332, 21.89], [1.406, 10.158, 17.137], [8.079, 10.403, 13.365], [1.341, 2.246, 20.202], [4.369, 1.844, 13.814], [3.402, 3.597, 18.733], [9.628, 0.928, 14.391], [0.065, 8.124, 14.25], [3.707, 8.259, 12.041], [4.908, 4.178, 16.633], [10.265, 7.99, 17.944], [0.367, 1.268, 12.782], [7.043, 5.327, 18.306], [0.862, 4.522, 14.221], [6.415, 2.26, 18.065], [6.259, 4.532, 15.085], [6.273, 8.288, 12.919], [8.629, 8.029, 15.015], [1.307, 9.253, 12.496], [8.589, 6.363, 16.756], [6.881, 8.22, 14.675], [2.71, 2.802, 14.506]]}, "structure_after_r2SCAN": {"cell_angstrom": [10.5, 10.5, 29.0], "elements": "O Si O Si O O O Si O O Si Si O O Si Si O Si O Si O O O O O O Si O O Si Si O Si O O O O O O O O O Si O Si Si Si Si O O O O O O O O Si Si O O O O Si Si O O Si O O O O Si O O Hf O Hf O O O O O O O Hf Hf O Hf O O O O O O O O O O O Hf O Hf O O O Hf Hf O Hf O Hf O O O O Hf O O O O O Hf Hf Hf O Hf O Hf O O O O O Hf Hf O Hf Hf Hf O Hf O Hf O Lu O O Ti O Lu Lu O O O O O Lu O Lu O O O Lu Ti O", "tags": "100110101110011100010110001110011100100000011001011110001000101100111110121121111111111222122111222222212111222122212121222111112221211222211122111111111111111111111", "positions_angstrom": [[5.322, 0.516, 13.034], [8.084, 5.656, 6.523], [2.458, 1.23, 7.72], [0.603, 0.131, 11.768], [5.239, 3.275, 13.629], [4.621, 7.228, 5.428], [2.46, 2.99, 9.775], [8.967, 0.831, 7.108], [5.082, 6.124, 12.16], [7.012, 10.077, 10.836], [3.106, 3.045, 11.221], [7.81, 8.662, 6.725], [7.625, 8.585, 8.358], [8.562, 6.379, 10.774], [4.193, 5.228, 11.198], [6.56, 9.178, 9.555], [8.011, 5.58, 8.152], [2.859, 3.557, 5.69], [8.404, 7.239, 6.196], [8.789, 2.988, 16.41], [5.014, 1.647, 7.166], [6.379, 6.603, 15.218], [2.796, 4.58, 11.776], [6.356, 9.006, 6.093], [0.539, 3.223, 7.888], [4.599, 8.04, 7.892], [6.386, 2.979, 10.955], [9.445, 4.288, 10.069], [10.008, 2.956, 15.299], [5.016, 5.669, 5.842], [3.93, 6.607, 8.318], [9.863, 9.913, 10.894], [1.226, 7.394, 9.151], [4.779, 3.644, 10.999], [9.648, 1.973, 6.159], [4.716, 5.544, 7.42], [1.33, 0.61, 10.36], [10.43, 6.488, 8.876], [6.643, 5.344, 5.758], [5.637, 10.237, 8.681], [2.336, 6.854, 8.076], [2.965, 3.714, 7.302], [6.07, 1.26, 8.313], [7.176, 4.314, 11.326], [5.186, 7.753, 11.835], [10.417, 3.417, 6.369], [4.815, 8.59, 6.362], [2.071, 7.864, 12.139], [9.85, 0.458, 8.402], [1.67, 7.233, 10.698], [4.452, 1.59, 15.716], [3.152, 1.804, 12.143], [4.055, 5.971, 9.802], [3.967, 4.629, 5.095], [7.546, 1.38, 7.666], [0.984, 8.976, 8.967], [6.79, 0.312, 12.318], [3.644, 0.997, 6.577], [3.87, 9.921, 6.147], [9.304, 4.615, 6.138], [7.062, 1.891, 11.886], [1.226, 3.705, 5.387], [9.104, 5.735, 9.352], [8.73, 4.853, 11.465], [8.76, 9.914, 6.32], [3.258, 1.998, 5.331], [0.201, 10.244, 9.523], [5.715, 7.996, 10.304], [6.127, 2.337, 9.503], [9.507, 4.696, 12.827], [1.536, 6.908, 13.313], [2.073, 2.758, 8.254], [0.713, 5.033, 20.399], [2.758, 9.081, 22.069], [0.982, 6.403, 17.04], [8.173, 7.709, 20.152], [1.006, 7.967, 22.354], [1.039, 7.907, 20.214], [9.944, 0.117, 18.364], [5.989, 9.6, 15.607], [0.161, 10.036, 15.255], [7.854, 2.626, 20.207], [1.926, 8.229, 16.979], [9.251, 2.702, 17.904], [2.718, 1.609, 19.48], [2.612, 5.076, 20.149], [8.187, 0.118, 20.143], [9.757, 0.054, 23.457], [8.005, 4.152, 23.883], [4.504, 4.151, 23.891], [2.724, 10.191, 18.93], [8.008, 1.346, 23.832], [1.008, 9.406, 23.881], [4.512, 8.118, 20.292], [9.949, 5.537, 18.029], [4.668, 5.378, 19.931], [9.756, 9.082, 22.068], [8.005, 9.404, 23.883], [4.506, 6.594, 23.834], [2.758, 5.301, 23.459], [9.753, 1.304, 21.872], [2.758, 0.051, 23.46], [1.003, 6.595, 23.826], [2.258, 6.271, 18.635], [1.002, 1.347, 23.83], [9.584, 1.649, 19.611], [8.419, 9.164, 18.7], [-0.164, 6.313, 15.35], [6.256, 0.052, 23.459], [2.759, 3.832, 22.068], [8.004, 2.716, 22.357], [7.861, 1.667, 15.874], [6.252, 3.832, 22.07], [2.758, 1.305, 21.877], [4.507, 9.402, 23.886], [3.051, 8.183, 18.876], [6.251, 6.555, 21.877], [6.588, 10.335, 18.255], [6.254, 9.083, 22.067], [7.875, 4.284, 16.04], [9.756, 6.554, 21.873], [8.005, 7.967, 22.357], [6.255, 5.3, 23.461], [10.1, 6.609, 19.804], [4.609, 2.235, 20.174], [6.152, 0.801, 16.539], [7.199, 7.878, 17.782], [2.883, 3.11, 16.401], [1.009, 4.153, 23.883], [2.757, 6.555, 21.876], [4.51, 1.345, 23.836], [2.047, 1.618, 17.436], [8.008, 6.593, 23.827], [5.251, 4.025, 18.553], [5.953, 7.016, 19.227], [9.757, 3.83, 22.068], [4.506, 7.964, 22.358], [1.008, 2.716, 22.356], [9.757, 5.301, 23.456], [1.789, 4.774, 16.161], [6.49, 1.209, 19.812], [4.586, 7.481, 17.904], [4.505, 2.714, 22.36], [6.255, 1.306, 21.876], [1.093, 10.171, 17.166], [7.937, 10.404, 13.37], [0.977, 2.221, 20.172], [4.212, 1.877, 13.806], [3.071, 3.587, 18.714], [9.446, 0.993, 14.373], [-0.052, 8.17, 14.292], [3.648, 8.242, 12.037], [4.625, 4.202, 16.64], [9.892, 7.949, 17.924], [0.224, 1.272, 12.767], [6.702, 5.342, 18.281], [0.696, 4.529, 14.245], [6.083, 2.262, 18.052], [5.994, 4.597, 15.109], [6.204, 8.354, 12.883], [8.492, 8.128, 15.06], [1.274, 9.289, 12.504], [8.308, 6.414, 16.739], [6.756, 8.299, 14.668], [2.528, 2.91, 14.462]]}, "run_times": ["melt and quench of 2 cells with the learned potential PET-MAD, 64 runs (165 atoms): 2,186 to 5,502 s each on 4 vCPUs (AMD EPYC, Intel Xeon).", "r²SCAN relaxation, 128 runs (165 atoms): 105 to 862 s each on 16 vCPUs (AMD EPYC, Intel Xeon).", "HSE06 single point, 4 runs (165 atoms): 472 to 562 s each on 16 vCPUs (AMD EPYC)."]}